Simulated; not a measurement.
{"formula": "Ta2V3Mo3", "space_group": "Immm", "property": "electric field gradients and quadrupole couplings", "method": {"name": "r²SCAN", "program": "dft", "known_error": "In our tests on 74 crystals, 83 quadrupole couplings of various elements lay typically 10% from the measured ones, and within 25% four times in five, though small ones can be far off."}, "notes": ["The gradients are for atoms at rest. Vzz is the tensor's principal value of largest size. A coupling is the size of eQVzz/h, for the isotope's tabulated quadrupole moment Q (Stone, IAEA, INDC(NDS)-0833, 2021). A site's number counts its element's sites in the structure's order.", "Spin–orbit coupling is left out, which can move the gradients at and beside Ta. In our tests it moved some heavy elements' by next to nothing, and Bi's in Bi₂Se₃ by over half."], "caution": "Some of these results are doubtful; see the notes after them.", "structure": {"cell": {"a": 3.13, "b": 4.541, "c": 17.19}, "sites": [["Ta", "4i", 0, 0, 0.2486], ["V", "2a", 0, 0, 0], ["V", "4j", 0.5, 0, 0.3816], ["Mo", "2c", 0.5, 0.5, 0], ["Mo", "4j", 0.5, 0, 0.1191]], "relaxed_in": "r²SCAN", "starting_structure": "a calculated one from the Alexandria database"}, "values": {"sites": {"Ta": {"Vzz_1e21_V_per_m2": 5.56, "asymmetry": 0.08, "isotope": "181Ta", "quadrupole_coupling_size_MHz": 426, "highest_NQR_line_MHz": 91.3}, "V1": {"Vzz_1e21_V_per_m2": -0.6, "asymmetry": 0.13, "Vzz_axis": "along b", "isotope": "51V", "quadrupole_coupling_size_MHz": 0.751, "highest_NQR_line_MHz": 0.161}, "V2": {"Vzz_1e21_V_per_m2": 0.55, "asymmetry": 0.53, "Vzz_axis": "along a", "isotope": "51V", "quadrupole_coupling_size_MHz": 0.696, "highest_NQR_line_MHz": 0.145}, "Mo1": {"Vzz_1e21_V_per_m2": -4.15, "asymmetry": 0.84, "isotope": "95Mo", "quadrupole_coupling_size_MHz": 2.21, "highest_NQR_line_MHz": 0.6}, "Mo2": {"Vzz_1e21_V_per_m2": -1.48, "asymmetry": 0.83, "isotope": "95Mo", "quadrupole_coupling_size_MHz": 0.787, "highest_NQR_line_MHz": 0.214}}}, "ground_state": {"method": "r²SCAN", "program": "dft", "energy_above_hull_meV_per_atom": 105, "magnetic_order": "none"}, "notes_on_the_results": {"notes": ["By Löwdin's projections, V1's d orbitals hold 3.90 electrons, and dxy + dx²−y² − (dxz + dyz)/2 − dz² is +0.06, with z along the axis of Vzz; V2's d orbitals hold 3.89 electrons, and dxy + dx²−y² − (dxz + dyz)/2 − dz² is 0.00, with z along the axis of Vzz. These counts move charge from anions to cations, so they compare only between sites with like neighbours, and to about 0.03 electron. A positive imbalance makes Vzz more positive, but uneven p orbitals, which aren't counted, often outweigh it.", "At Ta, Mo1 and Mo2, a coarser mesh of k-points may change the gradient by up to a quarter, or by 0.04 × 10²¹ V/m² where it is small.", "Where the asymmetry is near 1, Vzz's sign and axis say little."]}, "run_times": {"this_property": ["r²SCAN single point with electric field gradients, 2 runs (8 atoms): 10 s (1,620 k-points) and 16 s (3,240 k-points) on 16 vCPUs (AMD EPYC).", "r²SCAN single point (8 atoms, 768 k-points): 46 s on 4 vCPUs (Intel Xeon).", "Together these used 10 vCPU-minutes."]}}